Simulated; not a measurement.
{"formula": "Rb2LiSbBr6", "space_group": "Fm-3m", "property": "Mössbauer parameters", "of": {"nucleus": "121Sb"}, "method": {"name": "r²SCAN+rVV10", "program": "dft", "known_error": "In our tests its isomer shifts missed 16 measured ones by 0.5 mm/s on average, and its quadrupole couplings missed 83 measured ones of various elements, three of them Sb's, by 10% in the median."}, "notes": ["The parameters are for atoms at rest. Velocities are for the γ ray of 37.13 keV.", "The isomer shift is against InSb, from the density at the nucleus by a straight line that is fitted to the measured shifts of 16 sites. In our tests that line put InSb itself at +0.47 mm/s, and not at zero. How well it ranks similar crystals hasn't been tested.", "The values leave out spin–orbit coupling.", "The remaining notes are on the crystal's structure and ground state.", "The gap of a halide in r²SCAN+rVV10 is typically 25 to 35% too narrow, by our tests."], "values": {"sites": {"Sb": {"isomer_shift_mm_per_s": -9.91, "quadrupole_coupling_mm_per_s": 0}}}, "structure": {"cell": {"a": 10.886}, "sites": [["Rb", "8c", 0.25, 0.25, 0.25], ["Li", "4a", 0, 0, 0], ["Sb", "4b", 0.5, 0.5, 0.5], ["Br", "24e", 0.2452, 0, 0]], "relaxed_in": "r²SCAN+rVV10", "starting_structure": "a calculated one from the Alexandria database"}, "ground_state": {"method": "r²SCAN+rVV10", "program": "dft", "energy_above_hull_meV_per_atom": 27, "magnetic_order": "none"}, "notes_on_the_results": {"notes": ["By Löwdin's projections, Sb's valence shell holds 1.96 s and 2.10 p electrons. These counts move charge from anions to cations, so they compare only between sites with like neighbours, and to about 0.03 electron. In a few test crystals an s electron was worth about −19 mm/s of shift, and a p electron +1."]}, "run_times": {"this_property": ["r²SCAN+rVV10 single point with electric field gradients (10 atoms, 5×5×5 k-mesh): 17 s on 4 vCPUs (Intel Xeon).", "r²SCAN+rVV10 single point (10 atoms, 5×5×5 k-mesh): 24 s on 4 vCPUs (Intel Xeon).", "Together these used 2.7 vCPU-minutes."]}}